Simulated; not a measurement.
{"formula": "ZnInGa5", "space_group": "P4/mmm", "property": "orbital make-up of the electronic states", "method": {"name": "r²SCAN, with Löwdin's projections of the states", "program": "our DFT code", "known_error": "In our tests on 61 crystals, our DFT code and VASP agreed within 0.05 eV on a centre and 1 point on a share nine times in ten, but another choice of orbitals often changes a share by 10 to 60% of itself, and typically moves a centre by 0.1 eV, or by 0.3 for an early metal's d and 0.7 for a metal's p."}, "notes": ["Our DFT code projects the states on free atoms' orbitals, made orthogonal by Löwdin's method, and our own script averages over energy, so counts and shares are approximate.", "A shell's centre is the mean energy of the middle 80% of its filled states, over all its element's atoms, and its marks are the means around their 10% and 90% points. Its count includes its share of the bonds, so a formally empty shell has one too.", "In our tests against measurement (in arXiv:1505.05245 and arXiv:2007.11150), r²SCAN put the d states of Zn and Cd 1.6 to 3.2 eV too high.", "Energies are from the Fermi level, and states are counted down to −17 eV. A shell may have gaps between its marks, so its centre is a mean and needn't be a level. Weight in a distant band can pull a mark far out, and the centre too.", "Densities of states are of both spins, and are converged to about 5%, except beside narrow peaks and in dips. Those at the Fermi level are averaged over about 0.1 eV, so beside a steep edge they take in its tail.", "The rest of the states lies in shells that aren't named, such as most elements' outer s, or in no orbital, as between the atoms. Most metals' empty p shells aren't projected on, so their neighbours' counts and shares take in part of that weight.", "These states are calculated without spin–orbit coupling, which would split In 5p."], "structure": {"cell": {"a": 4.03, "c": 8.344}, "sites": [["Zn", "1a", 0, 0, 0], ["In", "1d", 0.5, 0.5, 0.5], ["Ga", "1c", 0.5, 0.5, 0], ["Ga", "4i", 0, 0.5, 0.2401]], "relaxed_in": "r²SCAN", "starting_structure": "a calculated one from the Alexandria database"}, "values": {"filled_shells": {"Zn 3d": {"electrons_per_atom": 9.9, "centre_eV": -7.87, "lower_mark_eV": -8.1, "upper_mark_eV": -7.4}, "In 5s": {"electrons_per_atom": 1.1, "centre_eV": -4.86, "lower_mark_eV": -9.0, "upper_mark_eV": -1.0}, "In 5p": {"electrons_per_atom": 1.7, "centre_eV": -3.9, "lower_mark_eV": -9.0, "upper_mark_eV": -0.6}, "Ga 4s": {"electrons_per_atom": 1.2, "centre_eV": -5.67, "lower_mark_eV": -10.2, "upper_mark_eV": -1.2}, "Ga 4p": {"electrons_per_atom": 2.0, "centre_eV": -4.21, "lower_mark_eV": -9.2, "upper_mark_eV": -0.7}}, "states_at_the_fermi_level_per_eV_per_atom": 0.34, "mean_states_per_eV_per_atom_in_ranges_from_the_fermi_level": {"−1.5 to 0 eV": 0.35, "−0.3 to 0 eV": 0.36, "0 to 0.3 eV": 0.34, "0 to 1.5 eV": 0.37}, "shares_at_the_fermi_level_percent": {"Ga 4p": 54, "Ga 4s": 23, "In 5p": 10, "In 5s": 5, "Zn 3d": 1, "the rest": 7}, "states_at_the_fermi_level_per_eV_per_atom_of_its_element": {"Zn 3d": 0.014, "In 5s": 0.12, "In 5p": 0.25, "Ga 4s": 0.11, "Ga 4p": 0.26}}, "ground_state": {"method": "r²SCAN", "program": "our DFT code", "energy_above_hull_meV_per_atom": 109, "magnetic_order": "none"}, "notes_on_the_results": {"notes": ["Within 1.5 eV of the Fermi level the density of states, per eV and atom and averaged over about 0.1 eV, is highest (0.44) at +1.30 eV. Within 1.5 eV of the Fermi level it is lowest (0.31) at −0.70 eV."]}, "run_times": {"this_property": ["Our DFT code, r²SCAN single point with density of states (7 atoms, 405 k-points, 2,048-point k-mesh for the density of states): 30 s on 4 vCPUs (AMD EPYC)."]}}